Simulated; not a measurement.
{"formula": "MgNi4In8", "space_group": "I4/mmm", "property": "relaxed structure and formation energy", "method": {"name": "r²SCAN", "program": "dft", "known_error": "On alloys and other crystals with few anions or none in our tests, it missed measured formation enthalpies by 0.05 eV per atom and volumes by 1.5% on average. Its competing phases and elements may have used any of our builds. Put on one zero, their energies agreed within 0.13 meV per atom in nine of ten, but about one magnetic run in fifty ended in another state."}, "notes": ["A learned potential took the relaxation's first steps, and DFT finished it. No distortion of lower symmetry was looked for, except any that an order of spins or orbitals brings, so the crystal may be unstable against one.", "The hull is built from a list of measured and predicted phases of these elements, in the same method. Most of those were relaxed by a learned potential and then loosely by DFT, which in a few left the potential's cell as it was.", "In our tests the cohesive energies of 22 transition metals missed by 0.4 eV per atom on average, and a compound carries its elements' errors in proportion.", "The states at the Fermi level are averaged over about 0.1 eV.", "A label such as In1 counts that element's sites, in the structure's order.", "The formation energy is relative to hcp Mg, ferromagnetic fcc Ni and tetragonal In.", "Our list of phases has no other structure of this formula, so none was compared."], "structure": {"cell": {"a": 9.149, "c": 5.742}, "sites": [["Mg", "2a", 0, 0, 0], ["Ni", "8f", 0.25, 0.25, 0.25], ["In", "8i", 0.3204, 0, 0], ["In", "8j", 0.2722, 0.5, 0]], "relaxed_in": "r²SCAN", "before_relaxation": {"source": "a guess, made by putting other elements into a known structure and scaling its cell", "space_group": "I4/mmm", "cell": {"a": 9.272, "c": 5.557}, "sites": [["Mg", "2a", 0, 0, 0], ["Ni", "8f", 0.25, 0.25, 0.25], ["In", "8i", 0.3405, 0, 0], ["In", "8j", 0.2776, 0.5, 0]]}}, "values": {"formation_energy_eV_per_atom": -0.055, "energy_above_hull_meV_per_atom": 143, "cohesive_energy_eV_per_atom": 3.09, "band_gap_eV": 0.0, "states_at_fermi_level_per_eV_per_atom": 0.43, "unenhanced_sommerfeld_coefficient_mJ_per_K2_per_mol_of_atoms": 1.02, "density_g_per_cm3": 8.14, "volume_Å3_per_atom": 18.49, "magnetic_order": "none", "dimensions_of_bonding": 3, "is_polar": false, "nearest_neighbours_Å": {"Ni–In": 2.71, "Mg–In": 2.93}, "neighbours": {"Mg": "12 In (4 at 2.93 and 8 at 3.55 Å) and 8 Ni at 3.54 Å", "Ni": "8 In (4 at 2.71 and 4 at 2.78 Å) and 2 Ni at 2.87 Å", "In1": "4 Ni at 2.78 Å, 1 Mg at 2.93 Å and 5 In (2 at 2.98, 2 at 2.99 and 1 at 3.29 Å)", "In2": "4 Ni at 2.71 Å, 6 In (2 at 2.95, 2 at 2.98 and 2 at 2.99 Å) and 2 Mg at 3.55 Å [distorted icosahedron]"}, "lowest_mixture_of_other_formulas": [{"formula": "Ni2In3", "space_group": "P-3m1", "share_of_atoms": 0.538, "formation_energy_eV_per_atom": -0.223, "structure_is_from": "the Materials Project"}, {"formula": "Ni3In7", "space_group": "Im-3m", "share_of_atoms": 0.308, "formation_energy_eV_per_atom": -0.183, "structure_is_from": "the Materials Project"}, {"formula": "MgIn", "space_group": "P4/mmm", "share_of_atoms": 0.154, "formation_energy_eV_per_atom": -0.136, "structure_is_from": "the Materials Project"}], "energy_above_that_mixture_meV_per_atom": 143}, "notes_on_the_results": {"notes": ["No lower state came from starting with parallel or opposed spins."]}, "run_times": {"relaxation_and_ground_state": ["The learned potential PET-OMat, first guess at the structure, which DFT may not use (13 atoms): 13 s on 4 vCPUs (Intel Xeon).", "r²SCAN single point, 7 runs (13 atoms): from 8 s (160 k-points, light settings) to 18 s (160 k-points, spin-polarised, light settings) on 4 vCPUs (Intel Xeon), summing to 1.7 min.", "r²SCAN single point, 5 runs (spin-polarised, light settings): from 7 s (13 atoms, 160 k-points) to 68 s (26 atoms, 108 k-points) on 16 vCPUs, summing to 2.2 min.", "r²SCAN relaxation (13 atoms, 160 k-points, 7 steps): 14 s on 16 vCPUs (Intel Xeon).", "r²SCAN single point with band energies (13 atoms, 180 k-points, bands at 94 k-points): 18 s on 16 vCPUs (Intel Xeon).", "Together these used 51 vCPU-minutes."]}}